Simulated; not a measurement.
{"formula": "NaAcRuH6", "space_group": "P3m1", "property": "Mössbauer parameters", "of": {"nucleus": "99Ru"}, "method": {"name": "r²SCAN", "program": "dft", "known_error": "In our tests its isomer shifts missed 11 measured ones by 0.06 mm/s on average, of a range of 1.9."}, "notes": ["The parameters are for atoms at rest. Velocities are for the γ ray of 89.4 keV. The coupling is eQVzz, for the excited level's tabulated quadrupole moment Q of +231 mb (Stone, IAEA, INDC(NDS)-0833, 2021).", "The isomer shift is against Ru metal, from the density at the nucleus by a straight line that is fitted to the measured shifts of 11 sites. Four of those are complex ions, which we calculated in salts of our own choice. We haven't compared this nucleus's calculated couplings with measured ones.", "The values leave out spin–orbit coupling.", "The remaining notes are on the crystal's structure and ground state.", "The gap in r²SCAN is typically 20 to 30% too narrow, by our tests."], "values": {"sites": {"Ru": {"isomer_shift_mm_per_s": -0.22, "quadrupole_coupling_mm_per_s": -0.15, "Vzz_1e21_V_per_m2": -1.95, "asymmetry": 0, "Vzz_axis": "along c"}}}, "structure": {"cell": {"a": 5.049, "c": 4.564}, "sites": [["Na", "1a", 0, 0, 0], ["Ac", "1b", "1/3", "2/3", 0.4866], ["Ru", "1c", "2/3", "1/3", 0.1815], ["H", "3d", 0.5028, 0.4972, 0.9699], ["H", "3d", 0.8252, 0.1748, 0.3979]], "relaxed_in": "r²SCAN", "starting_structure": "a calculated one from the Alexandria database"}, "ground_state": {"method": "r²SCAN", "program": "dft", "energy_above_hull_meV_per_atom": 0, "magnetic_order": "none"}, "notes_on_the_results": {"notes": ["By Löwdin's projections, Ru's d orbitals hold 7.48 electrons, and dxy + dx²−y² − (dxz + dyz)/2 − dz² is −0.09, with z along the axis of Vzz. These counts move charge from anions to cations, so they compare only between sites with like neighbours, and to about 0.03 electron. A positive imbalance makes Vzz more positive, but uneven p orbitals, which aren't counted, often outweigh it."]}, "run_times": {"this_property": ["r²SCAN single point with electric field gradients (9 atoms, 486 k-points): 24 s on 4 vCPUs (Intel Xeon).", "r²SCAN single point (9 atoms, 486 k-points): 30 s on 4 vCPUs (Intel Xeon).", "Together these used 3.6 vCPU-minutes."]}}